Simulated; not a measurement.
{"formula": "Gd4CoI5", "space_group": "P-1", "property": "Mössbauer parameters", "of": {"nucleus": "155Gd"}, "method": {"name": "r²SCAN+rVV10", "program": "dft", "known_error": "In our tests its isomer shifts missed 17 measured ones by 0.02 mm/s on average, of a range of 0.7."}, "notes": ["The parameters are for atoms at rest. Velocities are for the γ ray of 86.5 keV. The coupling is eQVzz, for the ground level's tabulated quadrupole moment Q of +1270 mb (Stone, IAEA, INDC(NDS)-0833, 2021). A site's number counts its element's sites in the structure's order.", "The isomer shift is against a source in SmPd₃, from the density at the nucleus by a straight line that is fitted to the measured shifts of 17 sites. Thirteen of those sites are in closely related silicides, and none is in an oxide. In our tests on three metals, Vzz was 0.4 to 1.6 times the measured one.", "Spin–orbit coupling is left out, which can move the gradients at and beside Gd and I. In our tests it moved some heavy elements' by next to nothing, and Bi's in Bi₂Se₃ by over half.", "The gradients are those of the magnetic state, whose order, uneven filling of the orbitals or slight distortion can give a site a gradient or an asymmetry that the structure's symmetry forbids.", "The remaining notes are on the crystal's structure and ground state.", "Without a U, r²SCAN+rVV10 can turn an insulating oxide or halide with moments into a metal.", "r²SCAN+rVV10 can give a metal moments that are too large, or that the real one lacks, and can choose the wrong order."], "caution": "The crystal's structure or ground state is in some doubt; see the notes after the results.", "structure": {"cell": {"a": 4.168, "b": 8.815, "c": 9.656, "alpha": 102.87, "beta": 102.29, "gamma": 91.18}, "sites": [["Gd", "2i", 0.1374, 0.0715, 0.2761], ["Gd", "2i", 0.4735, 0.2103, 0.0004], ["Co", "1a", 0, 0, 0], ["I", "1c", 0, 0.5, 0], ["I", "2i", 0.3209, 0.655, 0.6592], ["I", "2i", 0.3361, 0.1727, 0.6516]], "relaxed_in": "r²SCAN+rVV10", "starting_structure": "a guess, made by putting other elements into another crystal's structure, and relaxing or resizing it with learned potentials"}, "values": {"sites": {"Gd1": {"isomer_shift_mm_per_s": 0.49, "quadrupole_coupling_mm_per_s": 1.49, "Vzz_1e21_V_per_m2": 3.38, "asymmetry": 0.7, "Vzz_axis": "at 88° to its shortest bond (to Co)"}, "Gd2": {"isomer_shift_mm_per_s": 0.38, "quadrupole_coupling_mm_per_s": 5.54, "Vzz_1e21_V_per_m2": 12.6, "asymmetry": 0.66, "Vzz_axis": "at 85° to its shortest bond (to Co)"}}, "mean_isomer_shift_mm_per_s": 0.44}, "ground_state": {"method": "r²SCAN+rVV10", "program": "dft", "energy_above_hull_meV_per_atom": 0, "magnetic_order": "antiferromagnetic"}, "notes_on_the_results": {"notes": ["No hyperfine field is given, since in our tests at Eu and Gd its contact part was 3 to 8 times the whole measured field.", "The remaining notes are on the crystal's structure and ground state.", "The crystal's relaxation began in space group C2/m with 10 atoms in the primitive cell, and didn't keep that symmetry.", "Against the structure on which the magnetic orders were first compared, the lowest one's relaxation strains the crystal by up to 1.2% and shifts atoms by up to 0.12 Å."]}, "run_times": {"this_property": ["r²SCAN+rVV10 single point with electric field gradients (20 atoms, 320 k-points, spin-polarised): 9.7 min on 32 vCPUs (Intel Xeon).", "r²SCAN+rVV10 single point with electric field gradients (20 atoms, 144 k-points, spin-polarised): 3.9 min on 16 vCPUs (AMD EPYC).", "Together these used 6.2 vCPU-hours."]}}